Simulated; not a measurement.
{"formula": "Ni2VGa", "space_group": "Fm-3m", "property": "relaxed structure and ground state", "method": {"name": "revPBE", "program": "dft", "in_general": "The crystal is relaxed with density functional theory in a plane-wave PAW code, using revPBE, a GGA functional, with spin. DFT starts from a learned potential's guess (PET-MAD or PET-OMat) where that lies near the starting structure, and from the starting structure too where the guess goes far. A few collinear magnetic orders are tried wherever a moment survives, and the relaxation keeps the starting symmetry unless such an order lowers it. All this is at 0 K, for perfectly ordered crystals, without zero-point energy, spin–orbit coupling, a Hubbard U or long-range dispersion forces."}, "structure": {"cell": {"a": 5.839}, "sites": [["Ni", "8c", 0.25, 0.25, 0.25], ["V", "4a", 0, 0, 0], ["Ga", "4b", 0.5, 0.5, 0.5]], "relaxed_in": "revPBE", "starting_structure": "a measured one from the Crystallography Open Database", "before_relaxation": {"space_group": "Fm-3m", "cell": {"a": 5.806}, "sites": [["Ni", "8c", 0.25, 0.25, 0.25], ["V", "4a", 0, 0, 0], ["Ga", "4b", 0.5, 0.5, 0.5]]}}, "values": {"volume_Å3_per_atom": 12.44, "density_g_per_cm3": 7.94, "formation_energy_eV_per_atom": -0.275, "band_gap_eV": 0.0, "magnetic_order": "none"}, "measured": ["Measured at an unlisted temperature: a = 5.806 Å (Dopovidi Akademii Nauk Ukrains'koi RSR, page 1329, 1962; COD 1522462). The relaxed volume is 1.7% larger."], "notes_on_the_results": {"notes": ["Relaxed Ni₂VGa: space group Fm-3m, 4 atoms in the primitive cell, 12.44 Å³ per atom, 7.94 g/cm³", "Neighbours: Ni has 4 V at 2.53 Å, 4 Ga at 2.53 Å and 6 Ni at 2.92 Å. V has 8 Ni at 2.53 Å and 6 Ga at 2.92 Å. Ga has 8 Ni at 2.53 Å and 6 V at 2.92 Å.", "Formation energy: −0.275 eV per atom, from ferromagnetic fcc Ni (space group Fm-3m), bcc V (space group Im-3m) and α-Ga (space group Cmce).", "Magnetism: no moments. No lower state came from starting with parallel or opposed spins.", "Band gap (revPBE): none, so it is a metal. The density of states at the Fermi level, averaged over about 0.1 eV, is 0.86 per eV per atom."]}, "run_times": {"this_calculation": ["revPBE single point, 13 runs: from 5 s (4 atoms, 6×6×6 k-mesh, spin-polarised) to 20 s (8 atoms, 432 k-points, spin-polarised, light settings) on 4 vCPUs (Intel Xeon), summing to 2.1 min.", "revPBE relaxation, 2 runs (4 atoms): 9 s (9×9×9 k-mesh, 5 steps) and 15 s (16×16×16 k-mesh, 4 steps) on 4 vCPUs (Intel Xeon).", "revPBE single point with band energies (4 atoms, 1,024 k-points, bands at 145 k-points): 11 s on 4 vCPUs (Intel Xeon).", "Together these used 11 vCPU-minutes."]}}